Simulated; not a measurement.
{"formula": "Hg6Si2O7", "space_group": "C2/m", "property": "electric field gradients and quadrupole couplings", "method": {"name": "r²SCAN", "program": "dft", "known_error": "These runs use's own PAW data, which differ from the ground state's."}, "notes": ["The gradients are for atoms at rest. Vzz is the tensor's principal value of largest size. A coupling is the size of eQVzz/h, for the isotope's tabulated quadrupole moment Q (Stone, IAEA, INDC(NDS)-0833, 2021). A site's number counts its element's sites in the structure's order.", "Spin–orbit coupling is left out, which can move the gradients at and beside Hg. In our tests it moved some heavy elements' by next to nothing, and Bi's in Bi₂Se₃ by over half.", "The remaining notes are on the crystal's structure and ground state.", "The gap in r²SCAN is typically 20 to 30% too narrow, by our tests."], "caution": "Some of these results are doubtful; see the notes after them.", "structure": {"cell": {"a": 11.818, "b": 7.634, "c": 6.1, "beta": 111.57}, "sites": [["Hg", "4i", 0.3853, 0, 0.9528], ["Hg", "8j", 0.116, 0.26, 0.5831], ["Si", "4i", 0.1474, 0, 0.1031], ["O", "2a", 0, 0, 0], ["O", "4i", 0.1944, 0, 0.8805], ["O", "8j", 0.1937, 0.1766, 0.262]], "relaxed_in": "r²SCAN", "starting_structure": "a measured one from the Crystallography Open Database"}, "values": {"sites": {"Hg1": {"Vzz_1e21_V_per_m2": -59.8, "asymmetry": 0.35, "Vzz_axis": "towards a neighbouring O", "isotope": "201Hg", "quadrupole_coupling_size_MHz": 560, "highest_NQR_line_MHz": 286}, "Hg2": {"Vzz_1e21_V_per_m2": -53.3, "asymmetry": 0.23, "Vzz_axis": "towards a neighbouring O", "isotope": "201Hg", "quadrupole_coupling_size_MHz": 499, "highest_NQR_line_MHz": 252}, "Si": {"Vzz_1e21_V_per_m2": 1.45, "asymmetry": 0.5}, "O1": {"Vzz_1e21_V_per_m2": 9.68, "asymmetry": 0.05, "isotope": "17O", "quadrupole_coupling_size_MHz": 5.99, "highest_NQR_line_MHz": 1.8}, "O2": {"Vzz_1e21_V_per_m2": -6.43, "asymmetry": 0.97, "isotope": "17O", "quadrupole_coupling_size_MHz": 3.98, "highest_NQR_line_MHz": 1.06}, "O3": {"Vzz_1e21_V_per_m2": -5.77, "asymmetry": 0.93, "isotope": "17O", "quadrupole_coupling_size_MHz": 3.57, "highest_NQR_line_MHz": 0.956}}}, "ground_state": {"method": "r²SCAN", "program": "dft", "energy_above_hull_meV_per_atom": 0, "magnetic_order": "none"}, "notes_on_the_results": {"notes": ["We haven't compared a gradient at Hg1 and Hg2 with measurement, so the known error doesn't cover it.", "Where the asymmetry is near 1, Vzz's sign and axis say little."]}, "run_times": {"this_property": ["r²SCAN single point with electric field gradients (15 atoms, 150 k-points): 23 s on 4 vCPUs (Intel Xeon)."]}}